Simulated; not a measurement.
{"formula": "ScMgAu2Ga2", "space_group": "P-3m1", "property": "optical response and colour of a metal", "method": {"name": "r²SCAN", "program": "dft", "known_error": "In our tests on 21 metals, its reflectance near 633 nm missed the measured one by 4 percentage points in the median, but by 19 to 28 in copper, TiN and AuAl₂, and in an earlier test by 38 in VN."}, "notes": ["The spectrum is that of independent particles, without local fields or spin–orbit coupling. The free electrons' damping isn't calculated, but taken as 0.1 eV. The transitions between bands are smeared by 0.1 eV, and their lifetimes, which would smooth peaks and dips, are left out.", "A reflectance is a flat surface's at normal incidence, and the colour is that of its mirror reflection in daylight. They and ε are means over polarisations. The film is free-standing and has that mean ε, and the sunlight is AM1.5G. The sphere is far smaller than the wavelength, and a value for a range is a mean over photon energy. The dip is the lowest clear local minimum from 390 to 750 nm, and its place is only rough.", "r²SCAN puts the filled d bands of Au too high, so any transitions from them begin too low, in a true metal by some tenths of an eV.", "The lowest plasmon is taken as the first energy at which ε₁ rises through zero with an ε₂ under 2, or under 5 if that zero is sharp. The strongest peak of energy loss can lie far higher. Over 8 eV ε₁ often grazes zero, so the plasmon can be many eV wide, and another zero could have counted. Its energy hasn't been tested against measurement."], "values": {"unscreened_plasma_energy_of_free_electrons_eV": 5.77, "least_unscreened_plasma_energy_over_polarisations_eV": 5.15, "polarisation_of_plasmon_and_onset": "along c", "lowest_plasmon_eV": 12.58, "interband_onset_eV": null, "reflectance_percent": {"450 nm": 48, "550 nm": 47, "633 nm": 52, "650 nm": 53}, "permittivity_at_633_nm": {"ε1": -1.3, "ε2": 15}, "dip_in_reflectance": {"wavelength_nm": 530, "reflectance_percent": 46}, "interband_ε2": {"0.5 eV": 27, "0.75 eV": 33, "1 eV": 24, "1.25 eV": 17, "1.5 eV": 11, "2 eV": 14, "3 eV": 15, "5 eV": 6.7}, "plasmonic_quality_−ε1/ε2_at_633_nm": 0.09, "colour_CIELAB": {"L*": 75, "a*": 3, "b*": 0, "C*": 3}, "sunlight_absorbed_by_an_opaque_piece_percent": 40, "daylight_through_a_10_nm_film_percent": 31, "width_of_hyperbolic_range_eV": 0.0, "absorption_of_a_small_sphere_in_water_um2_per_um3": {"400 to 700 nm": 17, "700 to 1350 nm": 7.0}, "mean_interband_ε2_from_800_to_2500_nm": 22}, "structure": {"cell": {"a": 4.435, "c": 6.315}, "sites": [["Sc", "1a", 0, 0, 0], ["Mg", "1b", 0, 0, 0.5], ["Au", "2d", "1/3", "2/3", 0.2433], ["Ga", "2d", "1/3", "2/3", 0.7594]], "relaxed_in": "r²SCAN", "starting_structure": "a calculated one from the Alexandria database"}, "ground_state": {"method": "r²SCAN", "program": "dft", "energy_above_hull_meV_per_atom": 2, "magnetic_order": "none"}, "notes_on_the_results": {"notes": ["The free electrons' plasma energy is 5.77 eV (5.2 across c and 6.8 along c). The plasmon is given for light polarised along c, where the crystal conducts best. With the transitions between bands, the lowest plasmon lies at 12.58 eV, where that polarisation's ε₁ rises through zero and ε₂, with the free electrons' part, is 1.1.", "Up to 8 eV, the mean ε₂ of the transitions between bands has a local peak of 16 at 3.4 eV. For light polarised along c, the ε₂ of the transitions between bands is already over 1 at 0.3 eV, the lowest energy that is looked at, so no onset is given. A clear window, in which it stays under 1 just above the plasmon, is looked for only where the plasmon lies under 5 eV.", "Between 0.5 and 5 eV, a small sphere of it in water absorbs with its most prominent peak at 1.48 eV, where its cross-section for each volume is 12 μm² per μm³ and ε is −2.3 + 10i for the polarisation that absorbs most. By 5 eV that cross-section has risen further, to 79. The sphere's plasmon needs ε₁ near −3.5 and a small ε₂.", "From 2.05 eV to 3.41 eV, ε₁ is negative for one polarisation and positive for another, and that is the widest of several such stretches. But to count as hyperbolic it has to be larger in size than ε₂ in both, and no such range is 0.05 eV wide. Within that stretch it comes nearest at 2.64 eV, where ε is 4.8 + 15i across c and −3.8 + 12i along c."]}, "run_times": {"this_property": ["r²SCAN single point with independent-particle optics (6 atoms, 700 k-points, 82 bands, k·p interpolation between the k-points): 82 s on 4 vCPUs (Intel Xeon)."]}}